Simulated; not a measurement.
{"formula": "HgCr2Se4", "space_group": "Fd-3m", "property": "sound and Debye temperature", "units": {"Debye temperature": "K", "longitudinal speed of sound": "km/s", "transverse speed of sound": "km/s"}, "notes": ["The starting structure is a calculated one from the Materials Project, with 14 atoms in the primitive cell.", "The ground states with a U are in PBE+U (U = 2.8 eV on Cr).", "Each ground state has the lowest of a few collinear magnetic orders, which needn't be the real crystal's.", "A method without structure_from relaxed the crystal itself. Its time sums all of its runs on this crystal, with any search of magnetic orders. A method with structure_from starts from that ground state, whose runs its time leaves out, and so does one with relaxed_again_from, which then relaxes the crystal by its own method. Runs on elements and free atoms, which many crystals share, are mostly left out too. Machines differ, so like runs' times can differ severalfold. K-points are counted before symmetry."], "notes_on_several_methods": [{"methods": ["LDA, from the elastic constants", "AM05, from the elastic constants", "BLYP, from the elastic constants", "PBE, from the elastic constants", "PBEsol, from the elastic constants", "revPBE, from the elastic constants", "RPBE, from the elastic constants", "BEEF-vdW, from the elastic constants", "optB86b-vdW, from the elastic constants", "optB88-vdW, from the elastic constants", "PBE+D3, from the elastic constants", "rev-vdW-DF2, from the elastic constants", "revPBE+D3, from the elastic constants", "rVV10, from the elastic constants", "vdW-DF-cx, from the elastic constants", "vdW-DF2, from the elastic constants", "vdW-DF3-opt2, from the elastic constants", "MS2, from the elastic constants", "r²SCAN+D3, from the elastic constants", "r²SCAN+D4, from the elastic constants", "r²SCAN+rVV10, from the elastic constants", "r²SCAN, from the elastic constants", "SCAN, from the elastic constants"], "note": "The ground state's runs didn't search the filling of the open d or f shell, so a state of lower energy, perhaps with a gap, may have been missed."}], "caution": "Some of these results are doubtful; see the notes after them.", "calculated": {"the local density approximation": [{"method": "LDA, from the elastic constants", "program": "our DFT code", "structure_from": "LDA", "calculation": "Christoffel's equation for sound", "magnetic_order_of_its_ground_state": "ferromagnetic", "values": {"longitudinal speed of sound": 4.07, "transverse speed of sound": 1.89, "Debye temperature": 229}, "vCPU_hours": 1.5, "longest_run": "Our DFT code, LDA relaxation in a fixed cell for the elastic constants (14 atoms, 9×9×9 k-mesh, spin-polarised, 4 steps): 3.5 min on 16 vCPUs (Intel Xeon)"}], "GGAs": [{"method": "AM05, from the elastic constants", "program": "VASP 6.6.1", "structure_from": "AM05", "calculation": "Christoffel's equation for sound", "magnetic_order_of_its_ground_state": "ferromagnetic", "values": {"longitudinal speed of sound": 3.94, "transverse speed of sound": 1.92, "Debye temperature": 228}}, {"method": "BLYP, from the elastic constants", "program": "our DFT code", "structure_from": "BLYP", "calculation": "Christoffel's equation for sound", "magnetic_order_of_its_ground_state": "ferromagnetic", "values": {"longitudinal speed of sound": 3.79, "transverse speed of sound": 1.99, "Debye temperature": 226}, "vCPU_hours": 1.3, "longest_run": "Our DFT code, BLYP relaxation in a fixed cell for the elastic constants (14 atoms, 9×9×9 k-mesh, spin-polarised, 4 steps): 2.6 min on 16 vCPUs (AMD EPYC)"}, {"method": "PBE, from the elastic constants", "program": "our DFT code", "structure_from": "PBE", "calculation": "Christoffel's equation for sound", "magnetic_order_of_its_ground_state": "ferromagnetic", "values": {"longitudinal speed of sound": 3.89, "transverse speed of sound": 1.94, "Debye temperature": 227}, "vCPU_hours": 4.5, "longest_run": "Our DFT code, PBE relaxation in a fixed cell for the elastic constants (14 atoms, 9×9×9 k-mesh, spin-polarised, 4 steps): 8.4 min on 16 vCPUs (Intel Xeon)"}, {"method": "PBEsol, from the elastic constants", "program": "our DFT code", "structure_from": "PBEsol", "calculation": "Christoffel's equation for sound", "magnetic_order_of_its_ground_state": "ferromagnetic", "values": {"longitudinal speed of sound": 4.0, "transverse speed of sound": 1.91, "Debye temperature": 227}, "vCPU_hours": 1.2, "longest_run": "Our DFT code, PBEsol relaxation in a fixed cell for the elastic constants (14 atoms, 9×9×9 k-mesh, spin-polarised, 5 steps): 2.4 min on 16 vCPUs (AMD EPYC)"}, {"method": "revPBE, from the elastic constants", "program": "our DFT code", "structure_from": "revPBE", "calculation": "Christoffel's equation for sound", "magnetic_order_of_its_ground_state": "ferromagnetic", "values": {"longitudinal speed of sound": 3.8, "transverse speed of sound": 1.95, "Debye temperature": 225}, "vCPU_hours": 1.8, "longest_run": "Our DFT code, revPBE relaxation in a fixed cell for the elastic constants (14 atoms, 9×9×9 k-mesh, spin-polarised, 4 steps): 4.2 min on 16 vCPUs (Intel Xeon)"}, {"method": "RPBE, from the elastic constants", "program": "our DFT code", "structure_from": "RPBE", "calculation": "Christoffel's equation for sound", "magnetic_order_of_its_ground_state": "ferromagnetic", "values": {"longitudinal speed of sound": 3.77, "transverse speed of sound": 1.95, "Debye temperature": 225}, "vCPU_hours": 1.2, "longest_run": "Our DFT code, RPBE relaxation in a fixed cell for the elastic constants (14 atoms, 9×9×9 k-mesh, spin-polarised, 4 steps): 2.0 min on 16 vCPUs (AMD EPYC)"}], "GGAs with dispersion forces": [{"method": "BEEF-vdW, from the elastic constants", "program": "VASP 6.6.1", "structure_from": "BEEF-vdW", "calculation": "Christoffel's equation for sound", "magnetic_order_of_its_ground_state": "ferromagnetic", "values": {"longitudinal speed of sound": 3.74, "transverse speed of sound": 1.88, "Debye temperature": 216}}, {"method": "optB86b-vdW, from the elastic constants", "program": "VASP 6.6.1", "structure_from": "optB86b-vdW", "calculation": "Christoffel's equation for sound", "magnetic_order_of_its_ground_state": "ferromagnetic", "values": {"longitudinal speed of sound": 3.91, "transverse speed of sound": 1.85, "Debye temperature": 218}}, {"method": "optB88-vdW, from the elastic constants", "program": "VASP 6.6.1", "structure_from": "optB88-vdW", "calculation": "Christoffel's equation for sound", "magnetic_order_of_its_ground_state": "ferromagnetic", "values": {"longitudinal speed of sound": 3.89, "transverse speed of sound": 1.87, "Debye temperature": 218}}, {"method": "PBE+D3, from the elastic constants", "program": "our DFT code", "structure_from": "PBE+D3", "calculation": "Christoffel's equation for sound", "magnetic_order_of_its_ground_state": "ferromagnetic", "caution": "Some of these results are doubtful; see the notes after them.", "values": {"longitudinal speed of sound": 3.96, "transverse speed of sound": 1.86, "Debye temperature": 220}, "vCPU_hours": 3.4, "longest_run": "Our DFT code, PBE+D3 relaxation in a fixed cell for the elastic constants (14 atoms, 9×9×9 k-mesh, spin-polarised, 5 steps): 6.4 min on 16 vCPUs (Intel Xeon)"}, {"method": "rev-vdW-DF2, from the elastic constants", "program": "VASP 6.6.1", "structure_from": "rev-vdW-DF2", "calculation": "Christoffel's equation for sound", "magnetic_order_of_its_ground_state": "ferromagnetic", "values": {"longitudinal speed of sound": 3.9, "transverse speed of sound": 1.86, "Debye temperature": 219}}, {"method": "revPBE+D3, from the elastic constants", "program": "our DFT code", "structure_from": "revPBE+D3", "calculation": "Christoffel's equation for sound", "magnetic_order_of_its_ground_state": "ferromagnetic", "caution": "Some of these results are doubtful; see the notes after them.", "values": {"longitudinal speed of sound": 3.94, "transverse speed of sound": 1.78, "Debye temperature": 212}, "vCPU_hours": 1.9, "longest_run": "Our DFT code, revPBE+D3 relaxation in a fixed cell for the elastic constants (14 atoms, 9×9×9 k-mesh, spin-polarised, 4 steps): 4.5 min on 16 vCPUs (Intel Xeon)"}, {"method": "rVV10, from the elastic constants", "program": "VASP 6.6.1", "structure_from": "rVV10", "calculation": "Christoffel's equation for sound", "magnetic_order_of_its_ground_state": "ferromagnetic", "values": {"longitudinal speed of sound": 3.89, "transverse speed of sound": 1.87, "Debye temperature": 217}}, {"method": "vdW-DF-cx, from the elastic constants", "program": "VASP 6.6.1", "structure_from": "vdW-DF-cx", "calculation": "Christoffel's equation for sound", "magnetic_order_of_its_ground_state": "ferromagnetic", "values": {"longitudinal speed of sound": 3.92, "transverse speed of sound": 1.83, "Debye temperature": 216}}, {"method": "vdW-DF2, from the elastic constants", "program": "VASP 6.6.1", "structure_from": "vdW-DF2", "calculation": "Christoffel's equation for sound", "magnetic_order_of_its_ground_state": "ferromagnetic", "values": {"longitudinal speed of sound": 3.72, "transverse speed of sound": 1.88, "Debye temperature": 212}}, {"method": "vdW-DF3-opt2, from the elastic constants", "program": "VASP 6.6.1", "structure_from": "vdW-DF3-opt2", "calculation": "Christoffel's equation for sound", "magnetic_order_of_its_ground_state": "ferromagnetic", "values": {"longitudinal speed of sound": 3.92, "transverse speed of sound": 1.86, "Debye temperature": 219}}], "meta-GGAs": [{"method": "LAK, from the elastic constants", "program": "VASP 6.6.1", "structure_from": "LAK", "calculation": "Christoffel's equation for sound", "magnetic_order_of_its_ground_state": "ferromagnetic", "values": {"longitudinal speed of sound": 4.01, "transverse speed of sound": 2.06, "Debye temperature": 236}}, {"method": "MS2, from the elastic constants", "program": "VASP 6.6.1", "structure_from": "MS2", "calculation": "Christoffel's equation for sound", "magnetic_order_of_its_ground_state": "ferromagnetic", "notes": ["In our tests on magnetic metals, MS2's runs in VASP on one structure settled in states up to 0.17 eV per atom apart."], "values": {"longitudinal speed of sound": 4.12, "transverse speed of sound": 2.06, "Debye temperature": 242}}, {"method": "r²SCAN+D3, from the elastic constants", "program": "our DFT code", "structure_from": "r²SCAN+D3", "calculation": "Christoffel's equation for sound", "magnetic_order_of_its_ground_state": "ferromagnetic", "caution": "Some of these results are doubtful; see the notes after them.", "values": {"longitudinal speed of sound": 4.11, "transverse speed of sound": 2.01, "Debye temperature": 237}, "vCPU_hours": 2.4, "longest_run": "Our DFT code, r²SCAN+D3 relaxation in a fixed cell for the elastic constants (14 atoms, 9×9×9 k-mesh, spin-polarised, 5 steps): 5.2 min on 16 vCPUs (AMD EPYC)"}, {"method": "r²SCAN+D4, from the elastic constants", "program": "our DFT code", "structure_from": "r²SCAN+D4", "calculation": "Christoffel's equation for sound", "magnetic_order_of_its_ground_state": "ferromagnetic", "values": {"longitudinal speed of sound": 4.11, "transverse speed of sound": 2.02, "Debye temperature": 238}, "vCPU_hours": 3.4, "longest_run": "Our DFT code, r²SCAN+D4 relaxation in a fixed cell for the elastic constants (14 atoms, 9×9×9 k-mesh, spin-polarised, 4 steps): 8.2 min on 16 vCPUs (Intel Xeon)"}, {"method": "r²SCAN+rVV10, from the elastic constants", "program": "our DFT code", "structure_from": "r²SCAN+rVV10", "calculation": "Christoffel's equation for sound", "magnetic_order_of_its_ground_state": "ferromagnetic", "values": {"longitudinal speed of sound": 4.11, "transverse speed of sound": 2.01, "Debye temperature": 236}, "vCPU_hours": 4.7, "longest_run": "Our DFT code, r²SCAN+rVV10 relaxation in a fixed cell for the elastic constants (14 atoms, 9×9×9 k-mesh, spin-polarised, 4 steps): 8.6 min on 16 vCPUs (Intel Xeon)"}, {"method": "r²SCAN, from the elastic constants", "program": "our DFT code", "structure_from": "r²SCAN", "calculation": "Christoffel's equation for sound", "magnetic_order_of_its_ground_state": "ferromagnetic", "values": {"longitudinal speed of sound": 4.09, "transverse speed of sound": 2.05, "Debye temperature": 239}, "vCPU_hours": 5.4, "longest_run": "Our DFT code, r²SCAN relaxation in a fixed cell for the elastic constants (14 atoms, 9×9×9 k-mesh, spin-polarised, 4 steps): 10 min on 16 vCPUs (Intel Xeon)"}, {"method": "r²SCAN, from the elastic constants", "program": "VASP 6.6.1", "structure_from": "r²SCAN", "calculation": "Christoffel's equation for sound", "magnetic_order_of_its_ground_state": "ferromagnetic", "values": {"longitudinal speed of sound": 4.09, "transverse speed of sound": 2.05, "Debye temperature": 240}}, {"method": "SCAN, from the elastic constants", "program": "VASP 6.6.1", "structure_from": "SCAN", "calculation": "Christoffel's equation for sound", "magnetic_order_of_its_ground_state": "ferromagnetic", "values": {"longitudinal speed of sound": 4.13, "transverse speed of sound": 2.09, "Debye temperature": 245}}], "functionals with a Hubbard U": [{"method": "PBE+U, from the elastic constants", "program": "our DFT code", "structure_from": "PBE+U", "calculation": "Christoffel's equation for sound", "magnetic_order_of_its_ground_state": "ferromagnetic", "values": {"longitudinal speed of sound": 3.76, "transverse speed of sound": 1.9, "Debye temperature": 219}, "vCPU_hours": 1.5, "longest_run": "Our DFT code, PBE+U relaxation in a fixed cell for the elastic constants (14 atoms, 9×9×9 k-mesh, spin-polarised, 4 steps): 2.7 min on 16 vCPUs (AMD EPYC)"}], "hybrid functionals": [{"method": "B3LYP, from the polycrystal's moduli", "program": "our DFT code", "structure_from": "B3LYP", "calculation": "small strains in a hybrid", "magnetic_order_of_its_ground_state": "ferromagnetic", "caution": "Some of these results are doubtful; see the notes after them.", "values": {"Debye temperature": 250}, "vCPU_hours": 4.2, "longest_run": "Our DFT code, B3LYP relaxation in a fixed cell for the elastic constants (14 atoms, 4×4×4 k-mesh, spin-polarised, 3 steps): 4.0 min on 32 vCPUs (Intel Xeon)", "notes_on_the_results": {"notes": ["Our DFT code strained the relaxed crystal in B3LYP. Its stresses aren't corrected for its coarse k-mesh, since r²SCAN may not hold this insulator's state."]}}, {"method": "HSE06+D3, from the polycrystal's moduli", "program": "our DFT code", "structure_from": "HSE06+D3", "calculation": "small strains in HSE06", "magnetic_order_of_its_ground_state": "ferromagnetic", "notes": ["Those differ slightly, which adds to the error of any difference between the runs, and can by itself fail a check."], "caution": "Some of these results are doubtful; see the notes after them.", "values": {"Debye temperature": 247}, "vCPU_hours": 7.6, "longest_run": "Our DFT code, r²SCAN+rVV10 relaxation in a fixed cell for the elastic constants (14 atoms, 8×8×8 k-mesh, spin-polarised, 5 steps): 9.6 min on 16 vCPUs (Intel Xeon)", "notes_on_the_results": {"notes": ["Our DFT code strained the relaxed crystal in HSE06+D3. Its largest moment is 2.97 μB. Its stresses are corrected for a coarse k-mesh by runs of r²SCAN+rVV10.", "r²SCAN has next to no gap there, so that correction is rough.", "With 27 k-points on the coarse mesh in place of 16, the bulk and shear moduli are 83.3 and 28.8 GPa, and single strains' stiffnesses move by up to 1%."]}}, {"method": "HSE06, from the polycrystal's moduli", "program": "our DFT code", "structure_from": "HSE06", "calculation": "small strains in HSE06", "magnetic_order_of_its_ground_state": "ferromagnetic", "notes": ["Those differ slightly, which adds to the error of any difference between the runs, and can by itself fail a check."], "caution": "Some of these results are doubtful; see the notes after them.", "values": {"Debye temperature": 253}, "vCPU_hours": 5.5, "longest_run": "Our DFT code, r²SCAN relaxation in a fixed cell for the elastic constants (14 atoms, 8×8×8 k-mesh, spin-polarised, 4 steps): 6.6 min on 16 vCPUs (Intel Xeon)", "notes_on_the_results": {"notes": ["Our DFT code strained the relaxed crystal in HSE06. Its largest moment is 3.03 μB. Its stresses are corrected for a coarse k-mesh by runs of r²SCAN.", "r²SCAN has next to no gap there, so that correction is rough.", "With 27 k-points on the coarse mesh in place of 16, the bulk and shear moduli are 72.5 and 29.8 GPa, and single strains' stiffnesses move by up to 1%."]}}, {"method": "HSEsol, from the polycrystal's moduli", "program": "our DFT code", "structure_from": "HSEsol", "calculation": "small strains in a hybrid", "magnetic_order_of_its_ground_state": "ferromagnetic", "notes": ["Those differ slightly, which adds to the error of any difference between the runs, and can by itself fail a check."], "caution": "Some of these results are doubtful; see the notes after them.", "values": {"Debye temperature": 254}, "vCPU_hours": 9.8, "longest_run": "Our DFT code, r²SCAN relaxation in a fixed cell for the elastic constants (14 atoms, 8×8×8 k-mesh, spin-polarised, 5 steps): 7.5 min on 16 vCPUs (Intel Xeon)", "notes_on_the_results": {"notes": ["Our DFT code strained the relaxed crystal in HSEsol. Its largest moment is 2.99 μB. Its stresses are corrected for a coarse k-mesh by runs of r²SCAN.", "r²SCAN has next to no gap there, so that correction is rough.", "With 27 k-points on the coarse mesh in place of 16, the bulk and shear moduli are 79.8 and 30.5 GPa, and single strains' stiffnesses move by up to 1%."]}}, {"method": "PBE0, from the polycrystal's moduli", "program": "our DFT code", "structure_from": "PBE0", "calculation": "small strains in a hybrid", "magnetic_order_of_its_ground_state": "ferromagnetic", "notes": ["Our DFT code strained the relaxed crystal in PBE0. Its stresses aren't corrected for its coarse k-mesh, since r²SCAN may not hold this insulator's state."], "values": {"Debye temperature": 253}, "vCPU_hours": 3.7, "longest_run": "Our DFT code, PBE0 relaxation in a fixed cell for the elastic constants (14 atoms, 4×4×4 k-mesh, spin-polarised, 3 steps): 3.8 min on 32 vCPUs (Intel Xeon)"}, {"method": "r²SCAN0, from the polycrystal's moduli", "program": "our DFT code", "structure_from": "r²SCAN0", "calculation": "small strains in a hybrid", "magnetic_order_of_its_ground_state": "ferromagnetic", "caution": "Some of these results are doubtful; see the notes after them.", "values": {"Debye temperature": 259}, "vCPU_hours": 4.5, "longest_run": "Our DFT code, r²SCAN0 relaxation in a fixed cell for the elastic constants (14 atoms, 4×4×4 k-mesh, spin-polarised, 3 steps): 4.7 min on 32 vCPUs (Intel Xeon)", "notes_on_the_results": {"notes": ["Our DFT code strained the relaxed crystal in r²SCAN0. Its stresses aren't corrected for its coarse k-mesh, since r²SCAN may not hold this insulator's state."]}}, {"method": "r²SCANh, from the polycrystal's moduli", "program": "our DFT code", "structure_from": "r²SCANh", "calculation": "small strains in a hybrid", "magnetic_order_of_its_ground_state": "ferromagnetic", "notes": ["Our DFT code strained the relaxed crystal in r²SCANh. Its stresses aren't corrected for its coarse k-mesh, since r²SCAN may not hold this insulator's state."], "values": {"Debye temperature": 249}, "vCPU_hours": 2.0, "longest_run": "Our DFT code, r²SCANh relaxation in a fixed cell for the elastic constants (14 atoms, 4×4×4 k-mesh, spin-polarised, 4 steps): 1.9 min on 32 vCPUs (Intel Xeon)"}]}, "without_a_value": [{"methods": ["Christoffel's equation for sound, on revTPSS in VASP"], "why": "It ran, and gave no value of this that we count. Its report says: Sound, from the elastic constants by VASP's revTPSS: not settled, since a strained cell's calculation failed."}, {"methods": ["Christoffel's equation for sound, on OFR2 in VASP"], "why": "It ran, and gave no value of this that we count. Its report says: Sound, from the elastic constants by VASP's OFR2: not settled. A strained cell lies 3.9 meV per atom higher than it would if its stress were linear in the strain, so the stresses give no reliable elastic constants. That can happen where a strain lets an open shell's orbitals or spins settle into another state, or where the crystal is near an instability."}], "notes_on_the_results": {"notes_on_several_methods": [{"methods": ["PBE+D3, from the elastic constants", "revPBE+D3, from the elastic constants", "r²SCAN+D3, from the elastic constants", "HSE06+D3, from the polycrystal's moduli"], "note": "D3's coefficients change steeply with this crystal's size, which may have given it a false cell, energy, modulus or magnetic order."}]}}